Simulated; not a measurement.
{"formula": "Y3RhIr2Sn3", "space_group": "P-62m", "property": "optical response and colour of a metal", "method": {"name": "r²SCAN", "program": "dft", "known_error": "In our tests on 21 metals, its reflectance near 633 nm missed the measured one by 4 percentage points in the median, but by 19 to 28 in copper, TiN and AuAl₂, and in an earlier test by 38 in VN."}, "notes": ["The spectrum is that of independent particles, without local fields or spin–orbit coupling. The free electrons' damping isn't calculated, but taken as 0.1 eV. The transitions between bands are smeared by 0.1 eV, and their lifetimes, which would smooth peaks and dips, are left out.", "A reflectance is a flat surface's at normal incidence, and the colour is that of its mirror reflection in daylight. They and ε are means over polarisations. The film is free-standing and has that mean ε, and the sunlight is AM1.5G. The sphere is far smaller than the wavelength, and a value for a range is a mean over photon energy. The dip is the lowest clear local minimum from 390 to 750 nm, and its place is only rough.", "The lowest plasmon is taken as the first energy at which ε₁ rises through zero with an ε₂ under 2, or under 5 if that zero is sharp. The strongest peak of energy loss can lie far higher. Over 8 eV ε₁ often grazes zero, so the plasmon can be many eV wide, and another zero could have counted. Its energy hasn't been tested against measurement."], "structure": {"cell": {"a": 7.536, "c": 3.838}, "sites": [["Y", "3f", 0.4073, 0, 0], ["Rh", "1a", 0, 0, 0], ["Ir", "2d", "1/3", "2/3", 0.5], ["Sn", "3g", 0.7392, 0, 0.5]], "relaxed_in": "r²SCAN", "starting_structure": "a calculated one from the Open Quantum Materials Database"}, "values": {"unscreened_plasma_energy_of_free_electrons_eV": 3.56, "least_unscreened_plasma_energy_over_polarisations_eV": 2.81, "polarisation_of_plasmon_and_onset": "along c", "lowest_plasmon_eV": 14.9, "interband_onset_eV": null, "reflectance_percent": {"450 nm": 46, "550 nm": 48, "633 nm": 44, "650 nm": 44}, "permittivity_at_633_nm": {"ε1": 8.4, "ε2": 14}, "dip_in_reflectance": {"wavelength_nm": 650, "reflectance_percent": 44}, "interband_ε2": {"0.5 eV": 50, "0.75 eV": 21, "1 eV": 16, "1.25 eV": 15, "1.5 eV": 18, "2 eV": 14, "3 eV": 18, "5 eV": 10}, "colour_CIELAB": {"L*": 74, "a*": -3, "b*": 1, "C*": 3}, "sunlight_absorbed_by_an_opaque_piece_percent": 50, "daylight_through_a_10_nm_film_percent": 25, "width_of_hyperbolic_range_eV": 0.0, "absorption_of_a_small_sphere_in_water_um2_per_um3": {"400 to 700 nm": 12, "700 to 1350 nm": 6.2}, "mean_interband_ε2_from_800_to_2500_nm": 20}, "ground_state": {"method": "r²SCAN", "program": "dft", "energy_above_hull_meV_per_atom": 0, "magnetic_order": "none"}, "notes_on_the_results": {"notes": ["The free electrons' plasma energy is 3.56 eV (2.8 across c and 4.7 along c). The plasmon is given for light polarised along c, where the crystal conducts best. That polarisation's ε₁ first rises through zero at 1.35 eV, but with an ε₂ of 17 that is too damped to count as a plasmon. The lowest zero that is sharp, or has little loss, is the plasmon at 14.90 eV.", "Up to 8 eV, the mean ε₂ of the transitions between bands has a local peak of 19 at 2.3 eV. For light polarised along c, the ε₂ of the transitions between bands is already over 1 at 0.3 eV, the lowest energy that is looked at, so no onset is given. A clear window, in which it stays under 1 just above the plasmon, is looked for only where the plasmon lies under 5 eV.", "At 633 nm, depending on the polarisation, it reflects 42% across c and 48% along c, a contrast of 7 points by the unrounded values.", "Between 0.5 and 5 eV, a small sphere of it in water absorbs with its most prominent peak at 0.92 eV, where its cross-section for each volume is 6.9 μm² per μm³ and ε is −1.8 + 11i for the polarisation that absorbs most. By 5 eV that cross-section has risen further, to 50. The sphere's plasmon needs ε₁ near −3.5 and a small ε₂.", "From 3.02 eV to 3.65 eV, ε₁ is negative for one polarisation and positive for another, and that is the widest of several such stretches. But to count as hyperbolic it has to be larger in size than ε₂ in both, and no such range is 0.05 eV wide. Within that stretch it comes nearest at 3.39 eV, where ε is 2.8 + 18i across c and −1.8 + 12i along c."]}, "run_times": {"this_property": ["r²SCAN single point with independent-particle optics (9 atoms, 396 k-points, 85 empty bands, k·p interpolation between the k-points): 20 min on 4 vCPUs (AMD EPYC)."]}}